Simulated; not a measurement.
{"formula": "Rb3SrMn2F9", "space_group": "P-3m1", "property": "magnetic ground state among collinear orders", "method": {"name": "r²SCAN+U (U = 1.7 eV on Mn)", "program": "dft", "known_error": "On oxides and halides with a U in our tests, it told rightly whether a magnet has a net moment or is an antiferromagnet in 158 of 184, missed measured ordered moments by 0.3 μB on average, and gave an order to 10 of 11 that really have none. Its competing phases and elements may have used any of our builds. Put on one zero, their energies agreed within 0.13 meV per atom in nine of ten, but about one magnetic run in fifty ended in another state."}, "notes": ["The moments are spins alone, and a site's is that within a sphere whose radius is about 0.4 of its atom's shortest bond.", "A label such as F2 counts that element's sites, in the structure's order.", "In our tests on five chlorides and bromides, the gap in r²SCAN with a U was up to 1.5 eV too narrow. We have tested no fluoride, whose gap may be several eV too narrow."], "caution": "Some of these results are doubtful; see the notes after them.", "values": {"magnetic_order": "antiferromagnetic", "kind_of_order_is_decided_in_this_method": true, "net_moment_μB_per_formula_unit": 0.0, "site_moments_μB": {"Mn": [4.24, -4.24], "F2": [0.03, -0.03]}, "list_of_orders": [{"order": "the ground state's order (spins opposed in all of the Mn–Mn pairs at 4.29 Å and all at 6.40 Å)", "energy_meV_per_magnetic_atom": -11.7}, {"order": "spins opposed in all of the Mn–Mn pairs at 4.29 Å and none at 6.40 Å", "energy_meV_per_magnetic_atom": -11.6}, {"order": "spins opposed in 2/3 of the Mn–Mn pairs at 4.29 Å and 1/3 at 6.40 Å", "energy_meV_per_magnetic_atom": -7.9}, {"order": "spins opposed in 2/3 of the Mn–Mn pairs at 4.29 Å and 2/3 at 6.40 Å", "energy_meV_per_magnetic_atom": -7.9}, {"order": "parallel spins", "energy_meV_per_magnetic_atom": 0}]}, "structure": {"cell": {"a": 6.187, "c": 7.684}, "sites": [["Rb", "1a", 0, 0, 0], ["Rb", "2d", "1/3", "2/3", 0.3169], ["Sr", "1b", 0, 0, 0.5], ["Mn", "2d", "1/3", "2/3", 0.8453], ["F", "3e", 0.5, 0, 0], ["F", "6i", 0.1752, 0.8248, 0.6849]], "relaxed_in": "r²SCAN+U (U = 1.7 eV on Mn)", "starting_structure": "a calculated one from the Alexandria database"}, "ground_state": {"method": "r²SCAN+U", "program": "dft", "energy_above_hull_meV_per_atom": 32}, "notes_on_the_results": {"notes": ["By their coarse meshes of k-points, the list's energies can be several meV off.", "Spins are opposed in all of the Mn–Mn pairs at 4.29 Å and in none at 6.19 Å. The spins form alternating (001) layers, 2.4 to 5.3 Å apart. The pairs that F bridges at over 140° are Mn–F–Mn at 4.29 Å (180°), all opposed.", "This is the lowest state found from eight collinear starts. The list's distances and energies, per Mn, are from rougher runs with fewer k-points, on the structure relaxed from parallel spins. With the full k-points, and relaxed only where that promised a gain, this state lies 11.7 meV per Mn below parallel spins. Relaxing this order promised next to no gain, so its structure is the one to which the parallel start relaxed. The list leaves out further states, from −4.1 up."]}}